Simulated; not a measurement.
{"formula": "Mg2RuH6", "space_group": "Fm-3m", "property": "surface energy and band edges", "of": {"face": "(1 1 1)", "termination": "MgH3, with Ru at 0.96 Å beneath it as cut"}, "method": {"name": "r²SCAN on a slab, with HSE06 for the band edges that are marked so", "program": "dft", "known_error": "In our tests on ten faces, ionisation energies were on average 0.4 eV off in HSE06 and 0.8 in r²SCAN, and up to 1.1 and 1.7 too low (MgO), and seven faces' affinities 0.3 and 0.4 eV off on average, and up to 0.9 and 1.2; the surface energy is untested."}, "notes": ["The band edges are the crystal's own, and leave out the face's states in the gap.", "The cut breaks 31.8 Mg–H (2.34 Å) bonds per nm², for the two new faces together.", "The slab is bare and stoichiometric. A learned potential (PET-OMat) chose its cut and starting positions, from which r²SCAN relaxed it, with its middle held. A reconstruction may have been missed.", "The remaining notes are on the crystal's structure and ground state.", "The gap in r²SCAN is typically 20 to 30% too narrow, by our tests."], "caution": "Some of these results are doubtful; see the notes after them.", "structure": {"cell": {"a": 6.605}, "sites": [["Mg", "8c", 0.25, 0.25, 0.25], ["Ru", "4a", 0, 0, 0], ["H", "24e", 0.2526, 0, 0]], "relaxed_in": "r²SCAN", "starting_structure": "a calculated one from the Materials Project", "slab": {"atoms": 45, "thickness_A": 19.1, "surface_cell": {"a": 4.67, "b": 4.67, "gamma": 120.0}}}, "values": {"surface_energy_J_per_m2": 0.49, "ionisation_energy_eV": 5.71, "electron_affinity_eV": 2.2, "ionisation_energy_hse06_eV": 6.4, "electron_affinity_hse06_eV": 1.87, "gap_at_face_eV": 3.41, "filled_surface_states_above_valence_top_eV": 0.1, "tensile_surface_stress_averaged_over_directions_N_per_m": 0.2, "outer_atoms_move_out_from_slab_middle_A": {"Mg": -0.29, "H": 0.11}}, "ground_state": {"method": "r²SCAN", "program": "dft", "energy_above_hull_meV_per_atom": 0, "magnetic_order": "none"}, "notes_on_the_results": {"notes": ["The surface stress isn't converged with thickness: a thinner slab gives -0.1 N/m."]}, "run_times": {"this_property": ["The learned potential PET-OMat, first guess at the structure, which DFT may not use (9 atoms): 6 s on 4 vCPUs (AMD EPYC).", "The learned potential PET-OMat, screening and relaxations of candidate slabs, 3 runs (at most 128 atoms): from 86 s (1 face) to 7.2 min (7 faces) on 16 vCPUs (AMD EPYC), summing to 13 min.", "r²SCAN relaxation in a fixed cell, 6 runs (cell with vacuum): from 6 s (27 atoms, 16 k-points, 5 steps) to 32 s (99 atoms, 8 k-points, 5 steps) on 16 vCPUs (AMD EPYC), summing to 99 s.", "r²SCAN single point, 7 runs: from 4 s (9 atoms, 175 k-points) to 24 s (45 atoms, 20 k-points, cell with vacuum) on 4 vCPUs (AMD EPYC), summing to 66 s.", "r²SCAN single point, 5 runs (cell with vacuum): from 7 s (45 atoms, 25 k-points) to 21 s (99 atoms, 10 k-points) on 16 vCPUs (AMD EPYC), summing to 67 s.", "r²SCAN single point with band energies, 3 runs (cell with vacuum): from 10 s (45 atoms, 25 k-points, bands at 14 k-points) to 34 s (99 atoms, 10 k-points, bands at 18 k-points) on 16 vCPUs, summing to 72 s.", "r²SCAN single point with band energies, 2 runs (9 atoms, bands at 1 k-point): 3 s (4×4×4 k-mesh) and 3 s (5×5×5 k-mesh) on 4 vCPUs (AMD EPYC).", "HSE06 single point with band energies (9 atoms, 4×4×4 k-mesh, bands at 1 k-point): 8 s on 16 vCPUs (AMD EPYC).", "HSE06 single point, 3 runs (cell with vacuum): from 14 s (27 atoms, 9 k-points) to 52 s (63 atoms, 9 k-points) on 16 vCPUs (AMD EPYC), summing to 83 s.", "Together these used 5.0 vCPU-hours.", "These runs were for 3 cuts of its faces together."]}}